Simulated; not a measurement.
{"formula": "Y2Au4InGa3", "space_group": "P-4m2", "property": "Bader charges", "method": {"name": "r²SCAN, with Bader's analysis of the density", "program": "our DFT code", "known_error": "In our tests on over 100 crystals, our DFT code's and VASP's mean charges of an element differed by 0.01 e in the median, and by about 0.3 e at most, in perchlorates, where our DFT code's match a calculation with all the electrons."}, "notes": ["Sites are numbered by element in the order of the structure's list, and are given only where an element's atoms differ by 0.05 e or more.", "A Bader charge is not an oxidation state: in a salt it's usually smaller, and in an alloy it also counts how the atoms share the space.", "Our own script averages the atoms' charges, and gives any maximum of the density on a bond between two like atoms of a non-metal or metalloid to those atoms.", "Electrons between the atoms, as in an electride, count as an atom's unless the density has a maximum there.", "The values leave out spin–orbit coupling."], "values": {"mean_charges_e": {"Y": 1.81, "Au": -1.21, "In": 0.44, "Ga": 0.26}, "charges_of_unlike_sites_e": {"Au1": -0.95, "Au2": -0.95, "Au3": -1.46, "Ga1": 0.22, "Ga2": 0.27}, "mean_basin_volumes_Å3": {"Y": 16.9, "Au": 25.6, "In": 19.5, "Ga": 16.0}}, "structure": {"cell": {"a": 4.279, "c": 11.112}, "sites": [["Y", "2g", 0, 0.5, 0.2361], ["Au", "1a", 0, 0, 0], ["Au", "1b", 0.5, 0.5, 0], ["Au", "2g", 0, 0.5, 0.6497], ["In", "1c", 0.5, 0.5, 0.5], ["Ga", "1d", 0, 0, 0.5], ["Ga", "2g", 0, 0.5, 0.8701]], "relaxed_in": "r²SCAN", "starting_structure": "a calculated one from the Alexandria database"}, "ground_state": {"method": "r²SCAN", "program": "our DFT code", "energy_above_hull_meV_per_atom": 29, "magnetic_order": "none"}, "run_times": {"this_property": ["Our DFT code, r²SCAN single point with Bader charges (10 atoms, 432 k-points): 40 s on 4 vCPUs (AMD EPYC)."]}}